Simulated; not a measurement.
{"material": "PtSb on GaN(000-1)", "family": "contacts to nitride semiconductors", "design": {"semiconductor": "GaN", "face": "(000-1)", "contact": "PtSb"}, "name": "PtSb on GaN(000-1)", "semiconductor": "GaN", "semiconductor_face": "(000-1)", "contact": "PtSb", "contact_structure": "relaxed from COD 1538731", "contact_space_group": "P6_3/mmc", "spin": "none, so any magnetic order is left out", "terminating_element": null, "segregated_element": null, "method": "Periodic cells of alternating semiconductor and contact, each with two interfaces and its own orientation of the contact, which takes the strain. The learned potential PET-MAD chose each cell's endings and arrangement. Our DFT code then relaxed all but the semiconductor's middle in r²SCAN (PAW, 480 eV). A barrier joins r²SCAN's Fermi level to the bulk's HSE06 band edges through the electrostatic potential in that middle, with spin–orbit coupling in the valence edge. It is the named face's, and the interface energy is the mean of that face's and the opposite one's. The interface energy is against the bulk semiconductor and the strained contact, whose strain energy is the learned potential's, at the chemical potentials given, which are in the middle of any range that is left free, and against the pure element for any added atoms. That with no reservoir has each cell at the potentials that favour it least, of those that the two crystals allow. A relaxation has settled once its forces are under 0.12 eV/Å and the next step promises under 0.03 eV, or once they are under 0.35 eV/Å and two steps have gained under 0.03 eV.", "check_against_measurements": {"summary": "This method failed its comparison with measurements on such contacts. Against published electron barriers of 13 contacts on GaN and AlN, it was 1.16 eV off (root mean square), though studies of n-type and p-type layers differ by more than that among themselves. Within one study, the difference between two contacts was 1.00 eV off, which is worse than the 0.42 eV of predicting none. AlGaN₂, BN, most compounds and interface energies are unchecked. That comparison came before the search was made to favour stoichiometric faces, and a rerun of most of its cases was still worse than predicting none. The calculated gaps of GaN and AlN are 3.15 and 5.61 eV, against a measured 3.43 (Liu et al., MRS Proceedings) and 6.02 (Physical Review B 82, 075208, 2010). So these values are this method's, and aren't known to be a real contact's.", "properties": {}}, "notes": ["on this polar face the barrier is rough, as the potential's slope in the semiconductor's middle is followed in a straight line to the face", "every interface is clean and at 0 K; the search lets the outer 3 to 4 Å of each crystal mix, which for a reactive metal can take up most or all of the contact, as that may be only 11 Å thick", "the search is short and can miss the lowest arrangement, and the barriers have no image lowering or band bending", "the k-mesh is shifted to leave out the zone's centre, so states at a band's very edge aren't sampled; a negative barrier means that the Fermi level lies in the band, and its size is rough", "VASP supplied the band edges' small steps from the k-mesh to the true extrema, and the spin–orbit shift", "in choosing the cells, any more or less N than a stoichiometric face has was priced at whichever end of the semiconductor's range of chemical potentials favours it least", "the search could add or remove outer atoms, so the element that meets the contact needn't be the one that usually ends this face"], "caution": "Some of these results are doubtful; see the notes after them.", "electron_barrier_eV": 1.82, "hole_barrier_eV": 1.33, "hse06_band_gap_eV": 3.15, "interface_energy_J_per_m2": 1.57, "interface_energy_with_no_reservoir_J_per_m2": 1.88, "values_are": "means over the cells", "cells_without_a_result": 0, "barrier_standard_error_eV": 0.19, "barrier_standard_error_is": "from the 0.27 eV by which such a contact's cells usually scatter", "chemical_potentials_against_the_elements_eV": {"Ga": -0.65, "N": -0.65, "Pt": -0.43, "Sb": -0.43}, "cells": [{"contact_face": "(0001)", "contact_strains_percent": [0.9, 0.9], "area_angstrom2": 61.6, "formula": "Ga63N63Pt21Sb24", "electron_barrier_eV": 1.95, "hole_barrier_eV": 1.2, "interface_energy_J_per_m2": 1.58, "rough_electron_barrier_at_the_opposite_face_eV": 0.48, "k_mesh": [4, 4, 1], "largest_force_eV_per_angstrom": 0.06, "relaxation_settled": true, "thickest_mixed_layer_angstrom": 0.0, "contact_atoms": 45, "contact_atoms_over_3.6_angstrom_from_the_semiconductors": 33, "structure_from_the_learned_potential": {"lattice_angstrom": [[6.377, 5.523, 0.0], [-7.971, 2.761, 0.0], [-4.059, -0.882, 39.755]], "species": ["Sb", "Sb", "Sb", "Sb", "Pt", "Pt", "Pt", "Pt", "Pt", "Sb", "Sb", "Sb", "Sb", "Ga", "Ga", "Ga", "Ga", "Ga", "Ga", "N", "N", "N", "N", "N", "Ga", "N", "N", "Ga", "Ga", "Ga", "Ga", "Ga", "Ga", "Ga", "N", "N", "N", "N", "N", "N", "N", "Ga", "Ga", "Ga", "Ga", "Ga", "Ga", "Ga", "N", "N", "N", "N", "N", "N", "N", "Ga", "Ga", "Ga", "Ga", "Ga", "Ga", "Ga", "N", "N", "N", "N", "N", "N", "N", "Ga", "Ga", "Ga", "Ga", "Ga", "Ga", "Ga", "N", "N", "N", "N", "N", "N", "N", "Ga", "Ga", "Ga", "Ga", "Ga", "Ga", "Ga", "N", "N", "N", "N", "N", "N", "N", "Ga", "Ga", "Ga", "Ga", "Ga", "Ga", "Ga", "N", "N", "N", "N", "N", "N", "N", "Ga", "Ga", "Ga", "Ga", "Ga", "Ga", "Ga", "N", "N", "N", "N", "N", "N", "N", "Ga", "Ga", "Ga", "Ga", "Ga", "Ga", "Ga", "N", "N", "N", "N", "N", "N", "N", "Sb", "Sb", "Sb", "Sb", "Pt", "Pt", "Pt", "Pt", "Sb", "Sb", "Sb", "Sb", "Pt", "Pt", "Pt", "Pt", "Sb", "Sb", "Sb", "Sb", "Pt", "Pt", "Pt", "Pt", "Sb", "Sb", "Sb", "Sb", "Pt", "Pt", "Pt", "Pt"], "cartesian_positions_angstrom": [[1.247, 2.646, -16.161], [-2.726, 4.129, -16.066], [4.44, 5.464, -16.195], [0.416, 6.755, -16.096], [-3.484, 1.828, -14.814], [-4.235, 6.081, -14.824], [-0.426, 4.628, -14.529], [-7.796, 2.93, -13.168], [1.407, 2.628, -13.432], [-5.173, 3.183, -13.265], [-1.311, 2.385, -13.302], [2.317, 5.114, -13.351], [-2.234, 6.029, -13.198], [1.588, 2.733, -10.9], [3.175, 5.48, -10.75], [-1.617, 2.747, -10.696], [-4.794, 2.797, -10.671], [-3.15, 5.512, -10.703], [0.009, 0.014, -10.722], [-3.181, 3.685, -10.049], [3.19, 3.64, -10.117], [1.614, 6.459, -10.059], [-1.622, 0.891, -10.078], [0.006, 3.663, -10.081], [0.003, 5.525, -10.344], [-6.394, 3.704, -10.039], [-1.586, 6.47, -9.998], [3.179, 3.664, -8.132], [-3.182, 3.686, -8.077], [0.008, 3.644, -8.076], [-6.382, 3.69, -8.095], [-1.602, 0.904, -8.101], [1.621, 6.457, -8.048], [-1.61, 6.464, -8.028], [0.006, 5.512, -7.495], [-0.003, 0.016, -7.454], [-1.596, 2.746, -7.476], [-3.199, 5.524, -7.468], [3.191, 5.5, -7.478], [-4.782, 2.77, -7.466], [1.601, 2.759, -7.465], [-4.783, 2.764, -5.497], [-3.194, 5.522, -5.498], [-1.595, 2.757, -5.502], [0.002, 5.518, -5.502], [0.001, 0.008, -5.491], [1.6, 2.762, -5.5], [3.193, 5.514, -5.504], [-6.375, 3.683, -4.876], [3.188, 3.68, -4.876], [-3.187, 3.68, -4.881], [-1.593, 6.441, -4.887], [-1.598, 0.919, -4.879], [-0.001, 3.678, -4.885], [1.596, 6.44, -4.888], [-6.377, 3.682, -2.917], [3.188, 3.682, -2.917], [-3.188, 3.682, -2.917], [-1.594, 6.443, -2.917], [-1.594, 0.92, -2.917], [0.0, 3.682, -2.917], [1.594, 6.443, -2.917], [-4.783, 2.761, -2.277], [-3.188, 5.522, -2.277], [-1.594, 2.761, -2.277], [0.0, 5.522, -2.277], [0.0, 0.0, -2.277], [1.594, 2.761, -2.277], [3.188, 5.522, -2.277], [-4.783, 2.761, -0.32], [-3.188, 5.522, -0.32], [-1.594, 2.761, -0.32], [0.0, 5.522, -0.32], [0.0, 0.0, -0.32], [1.594, 2.761, -0.32], [3.188, 5.522, -0.32], [-6.377, 3.682, 0.32], [3.188, 3.682, 0.32], [-3.188, 3.682, 0.32], [-1.594, 6.443, 0.32], [-1.594, 0.92, 0.32], [0.0, 3.682, 0.32], [1.594, 6.443, 0.32], [-6.377, 3.682, 2.277], [3.188, 3.682, 2.277], [-3.188, 3.682, 2.277], [-1.594, 6.443, 2.277], [-1.594, 0.92, 2.277], [0.0, 3.682, 2.277], [1.594, 6.443, 2.277], [-4.783, 2.761, 2.917], [-3.188, 5.522, 2.917], [-1.594, 2.761, 2.917], [0.0, 5.522, 2.917], [0.0, 0.0, 2.917], [1.594, 2.761, 2.917], [3.188, 5.522, 2.917], [-4.784, 2.764, 4.874], [-3.186, 5.524, 4.878], [-1.59, 2.763, 4.87], [0.004, 5.526, 4.876], [0.002, 0.007, 4.872], [1.592, 2.761, 4.866], [3.186, 5.526, 4.869], [-6.378, 3.69, 5.521], [3.177, 3.683, 5.498], [-3.186, 3.674, 5.496], [-1.59, 6.453, 5.497], [-1.598, 0.923, 5.504], [0.005, 3.679, 5.515], [1.598, 6.447, 5.507], [3.177, 3.676, 7.449], [-1.602, 0.929, 7.458], [0.016, 3.687, 7.475], [-6.381, 3.692, 7.486], [-3.191, 3.663, 7.453], [1.599, 6.45, 7.47], [-1.587, 6.462, 7.458], [-3.195, 5.516, 7.99], [0.007, 5.526, 8.066], [-4.797, 2.768, 8.099], [-0.02, 0.033, 8.1], [-1.571, 2.765, 8.104], [3.195, 5.503, 8.099], [1.6, 2.764, 8.179], [-3.11, 5.462, 9.915], [0.006, 5.651, 10.029], [6.262, 5.503, 10.063], [-1.596, 2.822, 10.067], [3.139, 5.49, 10.061], [-4.738, 2.74, 10.09], [1.624, 2.746, 10.154], [-1.632, 6.453, 10.526], [-3.178, 3.695, 10.613], [1.616, 6.449, 10.669], [3.296, 3.594, 10.722], [0.055, 3.779, 10.739], [-1.713, 0.98, 10.758], [-6.456, 3.63, 10.748], [-3.855, 5.925, 12.71], [-2.734, 1.56, 12.67], [0.247, 4.339, 12.794], [-6.747, 3.177, 12.804], [-1.307, 6.305, 13.849], [-4.467, 3.608, 13.977], [2.672, 4.915, 13.996], [-0.453, 2.123, 14.028], [-2.081, 4.019, 15.333], [5.084, 5.359, 15.353], [1.105, 6.776, 15.372], [1.917, 2.627, 15.472], [-0.517, 2.175, 16.789], [-4.482, 3.527, 16.778], [2.71, 4.936, 16.8], [-1.27, 6.29, 16.705], [-6.871, 3.083, 18.127], [-2.886, 1.711, 18.143], [-3.666, 5.851, 18.136], [0.325, 4.482, 18.137], [-0.468, 2.168, 19.497], [-4.488, 3.557, 19.53], [2.718, 4.954, 19.564], [-1.274, 6.326, 19.472], [1.951, 2.671, 20.921], [-2.091, 4.017, 20.868], [5.103, 5.403, 20.915], [1.13, 6.777, 20.916], [-0.488, 2.243, 22.203], [-4.406, 3.563, 22.322], [2.777, 4.965, 22.424], [-1.315, 6.245, 22.207]]}, "structure_relaxed_in_r2scan": {"lattice_angstrom": [[6.377, 5.523, 0.0], [-7.971, 2.761, 0.0], [-4.055, -0.901, 39.752]], "species": ["Sb", "Sb", "Sb", "Sb", "Pt", "Pt", "Pt", "Pt", "Pt", "Sb", "Sb", "Sb", "Sb", "Ga", "Ga", "Ga", "Ga", "Ga", "Ga", "N", "N", "N", "N", "N", "Ga", "N", "N", "Ga", "Ga", "Ga", "Ga", "Ga", "Ga", "Ga", "N", "N", "N", "N", "N", "N", "N", "Ga", "Ga", "Ga", "Ga", "Ga", "Ga", "Ga", "N", "N", "N", "N", "N", "N", "N", "Ga", "Ga", "Ga", "Ga", "Ga", "Ga", "Ga", "N", "N", "N", "N", "N", "N", "N", "Ga", "Ga", "Ga", "Ga", "Ga", "Ga", "Ga", "N", "N", "N", "N", "N", "N", "N", "Ga", "Ga", "Ga", "Ga", "Ga", "Ga", "Ga", "N", "N", "N", "N", "N", "N", "N", "Ga", "Ga", "Ga", "Ga", "Ga", "Ga", "Ga", "N", "N", "N", "N", "N", "N", "N", "Ga", "Ga", "Ga", "Ga", "Ga", "Ga", "Ga", "N", "N", "N", "N", "N", "N", "N", "Ga", "Ga", "Ga", "Ga", "Ga", "Ga", "Ga", "N", "N", "N", "N", "N", "N", "N", "Sb", "Sb", "Sb", "Sb", "Pt", "Pt", "Pt", "Pt", "Sb", "Sb", "Sb", "Sb", "Pt", "Pt", "Pt", "Pt", "Sb", "Sb", "Sb", "Sb", "Pt", "Pt", "Pt", "Pt", "Sb", "Sb", "Sb", "Sb", "Pt", "Pt", "Pt", "Pt"], "cartesian_positions_angstrom": [[1.183, 2.62, -16.168], [-2.749, 4.13, -16.097], [4.382, 5.497, -16.284], [0.38, 6.755, -16.136], [-3.482, 1.82, -14.849], [-4.219, 6.123, -14.878], [-0.487, 4.606, -14.57], [-7.788, 2.914, -13.154], [1.428, 2.622, -13.422], [-5.17, 3.146, -13.286], [-1.316, 2.344, -13.31], [2.375, 5.101, -13.376], [-2.262, 6.031, -13.204], [1.59, 2.736, -10.899], [3.189, 5.485, -10.78], [-1.622, 2.751, -10.719], [-4.791, 2.797, -10.698], [-3.15, 5.517, -10.714], [0.005, 0.013, -10.722], [-3.181, 3.69, -10.046], [3.191, 3.649, -10.115], [1.618, 6.458, -10.064], [-1.618, 0.899, -10.071], [0.003, 3.663, -10.083], [0.005, 5.524, -10.382], [-6.391, 3.702, -10.045], [-1.583, 6.47, -9.992], [3.182, 3.67, -8.145], [-3.183, 3.69, -8.091], [0.007, 3.65, -8.091], [-6.38, 3.692, -8.108], [-1.602, 0.91, -8.112], [1.62, 6.457, -8.07], [-1.606, 6.465, -8.036], [0.009, 5.515, -7.484], [-0.002, 0.019, -7.45], [-1.595, 2.753, -7.471], [-3.198, 5.528, -7.462], [3.192, 5.506, -7.474], [-4.78, 2.77, -7.465], [1.602, 2.763, -7.465], [-4.783, 2.764, -5.503], [-3.194, 5.523, -5.501], [-1.595, 2.758, -5.506], [0.004, 5.518, -5.506], [0.0, 0.009, -5.496], [1.599, 2.763, -5.506], [3.191, 5.516, -5.509], [-6.374, 3.685, -4.876], [3.188, 3.682, -4.874], [-3.187, 3.682, -4.879], [-1.592, 6.443, -4.884], [-1.598, 0.92, -4.876], [0.0, 3.68, -4.882], [1.596, 6.442, -4.884], [-6.377, 3.682, -2.917], [3.188, 3.682, -2.917], [-3.188, 3.682, -2.917], [-1.594, 6.443, -2.917], [-1.594, 0.92, -2.917], [0.0, 3.682, -2.917], [1.594, 6.443, -2.917], [-4.783, 2.761, -2.277], [-3.188, 5.522, -2.277], [-1.594, 2.761, -2.277], [0.0, 5.522, -2.277], [0.0, 0.0, -2.277], [1.594, 2.761, -2.277], [3.188, 5.522, -2.277], [-4.783, 2.761, -0.32], [-3.188, 5.522, -0.32], [-1.594, 2.761, -0.32], [0.0, 5.522, -0.32], [0.0, 0.0, -0.32], [1.594, 2.761, -0.32], [3.188, 5.522, -0.32], [-6.377, 3.682, 0.32], [3.188, 3.682, 0.32], [-3.188, 3.682, 0.32], [-1.594, 6.443, 0.32], [-1.594, 0.92, 0.32], [0.0, 3.682, 0.32], [1.594, 6.443, 0.32], [-6.377, 3.682, 2.277], [3.188, 3.682, 2.277], [-3.188, 3.682, 2.277], [-1.594, 6.443, 2.277], [-1.594, 0.92, 2.277], [0.0, 3.682, 2.277], [1.594, 6.443, 2.277], [-4.783, 2.761, 2.917], [-3.188, 5.522, 2.917], [-1.594, 2.761, 2.917], [0.0, 5.522, 2.917], [0.0, 0.0, 2.917], [1.594, 2.761, 2.917], [3.188, 5.522, 2.917], [-4.78, 2.761, 4.877], [-3.181, 5.519, 4.882], [-1.585, 2.759, 4.873], [0.008, 5.522, 4.88], [0.006, 0.002, 4.876], [1.597, 2.757, 4.869], [3.191, 5.52, 4.873], [-6.373, 3.686, 5.52], [3.185, 3.677, 5.499], [-3.179, 3.67, 5.497], [-1.585, 6.449, 5.499], [-1.593, 0.919, 5.502], [0.012, 3.677, 5.511], [1.604, 6.444, 5.506], [3.19, 3.665, 7.453], [-1.589, 0.922, 7.458], [0.03, 3.681, 7.472], [-6.373, 3.687, 7.487], [-3.179, 3.656, 7.455], [1.61, 6.445, 7.47], [-1.578, 6.454, 7.463], [-3.181, 5.504, 8.002], [0.021, 5.521, 8.063], [-4.786, 2.764, 8.102], [-0.01, 0.024, 8.102], [-1.556, 2.76, 8.101], [3.206, 5.496, 8.092], [1.611, 2.757, 8.182], [-3.083, 5.437, 9.931], [0.024, 5.647, 10.029], [6.282, 5.484, 10.068], [-1.567, 2.811, 10.061], [3.158, 5.476, 10.049], [-4.727, 2.733, 10.092], [1.638, 2.741, 10.158], [-1.611, 6.439, 10.534], [-3.153, 3.661, 10.635], [1.644, 6.442, 10.671], [3.316, 3.585, 10.722], [0.074, 3.777, 10.75], [-1.694, 0.967, 10.754], [-6.441, 3.626, 10.762], [-3.862, 5.963, 12.7], [-2.732, 1.574, 12.608], [0.238, 4.362, 12.794], [-6.748, 3.207, 12.812], [-1.336, 6.342, 13.817], [-4.496, 3.707, 14.001], [2.633, 4.934, 13.965], [-0.473, 2.147, 14.005], [-2.111, 4.05, 15.322], [5.03, 5.411, 15.346], [1.08, 6.815, 15.352], [1.87, 2.669, 15.494], [-0.564, 2.239, 16.786], [-4.486, 3.541, 16.764], [2.68, 4.992, 16.766], [-1.298, 6.355, 16.653], [-6.877, 3.086, 18.099], [-2.89, 1.704, 18.149], [-3.666, 5.863, 18.138], [0.322, 4.51, 18.104], [-0.448, 2.114, 19.487], [-4.487, 3.539, 19.474], [2.724, 4.924, 19.534], [-1.251, 6.327, 19.431], [1.932, 2.628, 20.855], [-2.134, 4.002, 20.818], [5.053, 5.385, 20.892], [1.11, 6.776, 20.862], [-0.627, 2.241, 22.178], [-4.416, 3.55, 22.285], [2.744, 4.948, 22.396], [-1.399, 6.23, 22.14]]}}, {"contact_face": "(10-10)", "contact_strains_percent": [1.8, -0.1], "area_angstrom2": 70.4, "formula": "Ga74N72Pt30Sb24", "electron_barrier_eV": 1.7, "hole_barrier_eV": 1.46, "interface_energy_J_per_m2": 1.56, "rough_electron_barrier_at_the_opposite_face_eV": 1.22, "k_mesh": [6, 2, 1], "largest_force_eV_per_angstrom": 0.14, "relaxation_settled": false, "thickest_mixed_layer_angstrom": 0.0, "contact_atoms": 54, "contact_atoms_over_3.6_angstrom_from_the_semiconductors": 34, "structure_from_the_learned_potential": {"lattice_angstrom": [[4.783, 2.761, 0.0], [-6.377, 11.045, 0.0], [-3.657, 3.915, 40.126]], "species": ["Sb", "Sb", "Sb", "Sb", "Sb", "Sb", "Pt", "Pt", "Pt", "Pt", "Pt", "Pt", "Pt", "Ga", "Ga", "Ga", "Ga", "Ga", "Ga", "Ga", "Ga", "N", "N", "N", "N", "N", "N", "N", "N", "Ga", "Ga", "Ga", "Ga", "Ga", "Ga", "Ga", "Ga", "N", "N", "N", "Ga", "N", "N", "N", "N", "N", "Ga", "Ga", "Ga", "Ga", "Ga", "Ga", "Ga", "Ga", "N", "N", "N", "N", "N", "N", "N", "N", "Ga", "Ga", "Ga", "Ga", "Ga", "Ga", "Ga", "Ga", "N", "N", "N", "N", "N", "N", "N", "N", "Ga", "Ga", "Ga", "Ga", "Ga", "Ga", "Ga", "Ga", "N", "N", "N", "N", "N", "N", "N", "N", "Ga", "Ga", "Ga", "Ga", "Ga", "Ga", "Ga", "Ga", "N", "N", "N", "N", "N", "N", "N", "N", "Ga", "Ga", "Ga", "Ga", "Ga", "Ga", "Ga", "Ga", "N", "N", "N", "N", "N", "N", "N", "N", "Ga", "Ga", "Ga", "Ga", "Ga", "Ga", "Ga", "Ga", "N", "N", "N", "N", "N", "N", "N", "N", "Ga", "Ga", "Ga", "Ga", "Ga", "Ga", "Ga", "Ga", "N", "N", "N", "N", "N", "N", "N", "N", "Ga", "Pt", "Pt", "Pt", "Pt", "Pt", "Sb", "Sb", "Sb", "Sb", "Sb", "Sb", "Pt", "Pt", "Pt", "Pt", "Pt", "Pt", "Sb", "Sb", "Sb", "Sb", "Sb", "Sb", "Pt", "Pt", "Pt", "Pt", "Pt", "Pt", "Sb", "Sb", "Sb", "Sb", "Sb", "Sb", "Pt", "Pt", "Pt", "Pt", "Pt", "Pt"], "cartesian_positions_angstrom": [[-0.578, 9.527, -15.645], [3.655, 2.197, -15.646], [1.574, 5.83, -15.602], [-4.115, 10.038, -14.323], [0.315, 2.611, -14.158], [-2.004, 6.249, -14.101], [4.639, 2.782, -13.22], [0.283, 5.156, -13.256], [0.419, 10.464, -13.134], [-1.817, 8.811, -13.251], [2.289, 1.314, -12.88], [2.83, 6.22, -13.171], [0.697, 7.797, -12.929], [-1.805, 11.386, -12.826], [1.642, 2.706, -10.759], [-1.582, 8.307, -10.778], [0.014, 0.024, -10.732], [3.179, 5.54, -10.769], [0.022, 5.518, -10.776], [-4.725, 8.252, -10.655], [1.563, 8.256, -10.665], [-1.574, 11.96, -10.06], [0.035, 3.652, -10.134], [3.187, 3.698, -10.101], [-1.602, 6.441, -10.14], [-3.177, 9.237, -10.052], [1.555, 0.923, -9.94], [1.594, 6.42, -10.026], [-0.011, 9.196, -9.999], [-3.254, 11.1, -10.598], [3.184, 3.687, -8.119], [0.007, 3.671, -8.141], [-1.594, 6.436, -8.139], [1.596, 6.428, -8.085], [-0.005, 9.193, -8.06], [1.58, 0.925, -8.014], [-3.181, 9.204, -8.076], [-3.182, 11.043, -7.452], [4.761, 2.755, -7.452], [-1.582, 2.757, -7.478], [-1.586, 11.966, -8.078], [-0.01, 5.51, -7.492], [1.595, 2.777, -7.46], [-3.18, 5.516, -7.472], [0.004, 11.044, -7.458], [-1.6, 8.265, -7.466], [-4.78, 8.283, -5.497], [-3.185, 11.043, -5.492], [-3.182, 5.518, -5.511], [-1.594, 8.274, -5.504], [-1.589, 2.762, -5.516], [-0.004, 5.518, -5.522], [-0.01, -0.001, -5.494], [1.593, 2.773, -5.502], [-1.593, 11.964, -4.87], [-4.786, 11.968, -4.879], [0.001, 9.199, -4.88], [-3.185, 9.199, -4.873], [1.591, 6.437, -4.884], [-1.593, 6.437, -4.874], [3.186, 3.686, -4.87], [-0.003, 3.683, -4.875], [-1.594, 11.965, -2.917], [-4.783, 11.965, -2.917], [0.0, 9.204, -2.917], [-3.188, 9.204, -2.917], [1.594, 6.443, -2.917], [-1.594, 6.443, -2.917], [3.188, 3.682, -2.917], [0.0, 3.682, -2.917], [-4.783, 8.284, -2.277], [-3.188, 11.045, -2.277], [-3.188, 5.522, -2.277], [-1.594, 8.284, -2.277], [-1.594, 2.761, -2.277], [0.0, 5.522, -2.277], [0.0, 0.0, -2.277], [1.594, 2.761, -2.277], [-4.783, 8.284, -0.32], [-3.188, 11.045, -0.32], [-3.188, 5.522, -0.32], [-1.594, 8.284, -0.32], [-1.594, 2.761, -0.32], [0.0, 5.522, -0.32], [0.0, 0.0, -0.32], [1.594, 2.761, -0.32], [-1.594, 11.965, 0.32], [-4.783, 11.965, 0.32], [0.0, 9.204, 0.32], [-3.188, 9.204, 0.32], [1.594, 6.443, 0.32], [-1.594, 6.443, 0.32], [3.188, 3.682, 0.32], [0.0, 3.682, 0.32], [-1.594, 11.965, 2.277], [-4.783, 11.965, 2.277], [0.0, 9.204, 2.277], [-3.188, 9.204, 2.277], [1.594, 6.443, 2.277], [-1.594, 6.443, 2.277], [3.188, 3.682, 2.277], [0.0, 3.682, 2.277], [-4.783, 8.284, 2.917], [-3.188, 11.045, 2.917], [-3.188, 5.522, 2.917], [-1.594, 8.284, 2.917], [-1.594, 2.761, 2.917], [0.0, 5.522, 2.917], [0.0, 0.0, 2.917], [1.594, 2.761, 2.917], [-4.778, 8.281, 4.881], [-3.182, 11.041, 4.868], [-3.192, 5.527, 4.879], [-1.593, 8.288, 4.876], [-1.597, 2.769, 4.862], [-0.001, 5.53, 4.876], [0.002, -0.0, 4.873], [1.595, 2.765, 4.868], [-1.596, 11.964, 5.504], [-4.775, 11.967, 5.492], [-0.004, 9.203, 5.518], [-3.186, 9.208, 5.516], [1.599, 6.443, 5.51], [-1.597, 6.447, 5.505], [3.188, 3.692, 5.494], [-0.004, 3.682, 5.499], [-4.76, 11.963, 7.442], [-0.01, 3.683, 7.45], [3.188, 3.709, 7.444], [-1.591, 11.955, 7.464], [-1.612, 6.456, 7.468], [-3.183, 9.204, 7.487], [1.607, 6.454, 7.474], [-0.011, 9.194, 7.496], [-0.001, 0.013, 8.029], [1.596, 2.769, 8.051], [-0.001, 5.522, 8.059], [-4.78, 8.289, 8.087], [1.596, 8.28, 8.094], [-1.609, 8.274, 8.136], [-3.186, 11.052, 8.131], [-1.584, 2.769, 8.146], [-0.002, 0.037, 9.952], [1.616, 2.76, 9.986], [-0.014, 5.549, 9.992], [-4.757, 8.227, 10.058], [1.545, 8.317, 10.086], [-3.183, 11.055, 10.121], [-1.57, 8.291, 10.151], [-1.59, 2.774, 10.145], [-0.01, 9.206, 10.671], [-1.556, 12.01, 10.615], [1.563, 0.952, 10.645], [3.186, 3.665, 10.643], [1.569, 6.442, 10.653], [-1.598, 6.394, 10.688], [0.064, 3.716, 10.696], [-3.191, 9.215, 10.726], [-1.059, 12.468, 12.403], [-1.544, 5.682, 12.72], [1.008, 1.185, 12.752], [3.184, 3.164, 12.755], [1.128, 6.737, 12.731], [-3.472, 9.119, 12.828], [0.56, 3.995, 12.763], [-0.974, 8.047, 13.734], [-3.124, 11.606, 13.923], [-2.393, 4.668, 14.979], [-0.315, 1.03, 15.025], [-4.326, 8.494, 15.165], [-4.259, 10.963, 16.359], [-0.108, 3.532, 16.285], [-2.146, 7.248, 16.235], [-1.861, 12.342, 16.279], [2.274, 4.96, 16.254], [0.193, 8.701, 16.16], [-2.015, 9.794, 17.433], [2.18, 2.47, 17.385], [0.06, 6.082, 17.336], [-5.493, 10.264, 18.693], [-1.279, 2.88, 18.637], [-3.406, 6.552, 18.632], [1.006, 1.75, 19.817], [-1.157, 5.394, 19.792], [-3.239, 9.098, 19.813], [3.389, 3.14, 19.803], [1.22, 6.788, 19.758], [-0.838, 10.473, 19.852], [-3.076, 11.653, 20.993], [1.103, 4.266, 20.955], [-1.034, 7.922, 20.991], [-0.193, 1.044, 22.227], [-2.395, 4.695, 22.19], [-4.446, 8.416, 22.25], [-0.123, 3.589, 23.355], [-2.241, 7.216, 23.427], [-4.297, 10.932, 23.325], [2.285, 4.941, 23.348], [0.163, 8.628, 23.373], [-1.899, 12.335, 23.476]]}, "structure_relaxed_in_r2scan": {"lattice_angstrom": [[4.783, 2.761, 0.0], [-6.377, 11.045, 0.0], [-3.467, 3.985, 40.003]], "species": ["Sb", "Sb", "Sb", "Sb", "Sb", "Sb", "Pt", "Pt", "Pt", "Pt", "Pt", "Pt", "Pt", "Ga", "Ga", "Ga", "Ga", "Ga", "Ga", "Ga", "Ga", "N", "N", "N", "N", "N", "N", "N", "N", "Ga", "Ga", "Ga", "Ga", "Ga", "Ga", "Ga", "Ga", "N", "N", "N", "Ga", "N", "N", "N", "N", "N", "Ga", "Ga", "Ga", "Ga", "Ga", "Ga", "Ga", "Ga", "N", "N", "N", "N", "N", "N", "N", "N", "Ga", "Ga", "Ga", "Ga", "Ga", "Ga", "Ga", "Ga", "N", "N", "N", "N", "N", "N", "N", "N", "Ga", "Ga", "Ga", "Ga", "Ga", "Ga", "Ga", "Ga", "N", "N", "N", "N", "N", "N", "N", "N", "Ga", "Ga", "Ga", "Ga", "Ga", "Ga", "Ga", "Ga", "N", "N", "N", "N", "N", "N", "N", "N", "Ga", "Ga", "Ga", "Ga", "Ga", "Ga", "Ga", "Ga", "N", "N", "N", "N", "N", "N", "N", "N", "Ga", "Ga", "Ga", "Ga", "Ga", "Ga", "Ga", "Ga", "N", "N", "N", "N", "N", "N", "N", "N", "Ga", "Ga", "Ga", "Ga", "Ga", "Ga", "Ga", "Ga", "N", "N", "N", "N", "N", "N", "N", "N", "Ga", "Pt", "Pt", "Pt", "Pt", "Pt", "Sb", "Sb", "Sb", "Sb", "Sb", "Sb", "Pt", "Pt", "Pt", "Pt", "Pt", "Pt", "Sb", "Sb", "Sb", "Sb", "Sb", "Sb", "Pt", "Pt", "Pt", "Pt", "Pt", "Pt", "Sb", "Sb", "Sb", "Sb", "Sb", "Sb", "Pt", "Pt", "Pt", "Pt", "Pt", "Pt"], "cartesian_positions_angstrom": [[-0.49, 9.51, -15.635], [3.655, 2.086, -15.612], [1.551, 5.714, -15.596], [-4.05, 10.04, -14.298], [0.383, 2.611, -14.076], [-1.997, 6.175, -14.112], [4.773, 2.736, -13.293], [0.288, 5.161, -13.26], [0.415, 10.476, -13.165], [-1.784, 8.725, -13.304], [2.37, 1.353, -12.872], [2.859, 6.147, -13.217], [0.725, 7.786, -12.926], [-1.799, 11.325, -12.796], [1.642, 2.707, -10.756], [-1.584, 8.312, -10.793], [0.0, 0.023, -10.762], [3.166, 5.551, -10.791], [0.03, 5.52, -10.786], [-4.732, 8.254, -10.686], [1.558, 8.257, -10.668], [-1.573, 11.971, -10.056], [0.031, 3.655, -10.137], [3.187, 3.706, -10.108], [-1.601, 6.445, -10.147], [-3.18, 9.238, -10.065], [1.541, 0.923, -9.942], [1.593, 6.428, -10.017], [-0.015, 9.2, -10.002], [-3.26, 11.108, -10.6], [3.187, 3.692, -8.133], [0.008, 3.675, -8.152], [-1.594, 6.442, -8.149], [1.598, 6.434, -8.086], [-0.006, 9.2, -8.07], [1.577, 0.929, -8.024], [-3.183, 9.208, -8.094], [-3.181, 11.046, -7.452], [4.76, 2.76, -7.446], [-1.578, 2.762, -7.475], [-1.584, 11.971, -8.088], [-0.012, 5.514, -7.489], [1.597, 2.784, -7.46], [-3.179, 5.523, -7.469], [0.005, 11.049, -7.454], [-1.602, 8.269, -7.466], [-4.78, 8.284, -5.5], [-3.185, 11.044, -5.497], [-3.182, 5.521, -5.512], [-1.596, 8.274, -5.508], [-1.588, 2.763, -5.517], [-0.005, 5.518, -5.524], [-0.011, 0.001, -5.496], [1.593, 2.776, -5.506], [-1.592, 11.966, -4.867], [-4.784, 11.97, -4.877], [0.0, 9.201, -4.877], [-3.185, 9.203, -4.87], [1.593, 6.439, -4.883], [-1.592, 6.439, -4.872], [3.186, 3.688, -4.867], [-0.002, 3.685, -4.872], [-1.594, 11.965, -2.917], [-4.783, 11.965, -2.917], [0.0, 9.204, -2.917], [-3.188, 9.204, -2.917], [1.594, 6.443, -2.917], [-1.594, 6.443, -2.917], [3.188, 3.682, -2.917], [0.0, 3.682, -2.917], [-4.783, 8.284, -2.277], [-3.188, 11.045, -2.277], [-3.188, 5.522, -2.277], [-1.594, 8.284, -2.277], [-1.594, 2.761, -2.277], [0.0, 5.522, -2.277], [0.0, 0.0, -2.277], [1.594, 2.761, -2.277], [-4.783, 8.284, -0.32], [-3.188, 11.045, -0.32], [-3.188, 5.522, -0.32], [-1.594, 8.284, -0.32], [-1.594, 2.761, -0.32], [0.0, 5.522, -0.32], [0.0, 0.0, -0.32], [1.594, 2.761, -0.32], [-1.594, 11.965, 0.32], [-4.783, 11.965, 0.32], [0.0, 9.204, 0.32], [-3.188, 9.204, 0.32], [1.594, 6.443, 0.32], [-1.594, 6.443, 0.32], [3.188, 3.682, 0.32], [0.0, 3.682, 0.32], [-1.594, 11.965, 2.277], [-4.783, 11.965, 2.277], [0.0, 9.204, 2.277], [-3.188, 9.204, 2.277], [1.594, 6.443, 2.277], [-1.594, 6.443, 2.277], [3.188, 3.682, 2.277], [0.0, 3.682, 2.277], [-4.783, 8.284, 2.917], [-3.188, 11.045, 2.917], [-3.188, 5.522, 2.917], [-1.594, 8.284, 2.917], [-1.594, 2.761, 2.917], [0.0, 5.522, 2.917], [0.0, 0.0, 2.917], [1.594, 2.761, 2.917], [-4.783, 8.279, 4.877], [-3.184, 11.037, 4.873], [-3.191, 5.517, 4.871], [-1.6, 8.283, 4.877], [-1.593, 2.761, 4.866], [0.002, 5.522, 4.875], [0.003, -0.007, 4.878], [1.598, 2.758, 4.872], [-1.593, 11.956, 5.518], [-4.773, 11.96, 5.499], [-0.001, 9.198, 5.51], [-3.193, 9.201, 5.524], [1.6, 6.441, 5.51], [-1.599, 6.44, 5.5], [3.192, 3.685, 5.5], [0.001, 3.678, 5.497], [-4.761, 11.956, 7.453], [-0.001, 3.674, 7.45], [3.194, 3.696, 7.454], [-1.597, 11.942, 7.482], [-1.607, 6.434, 7.452], [-3.2, 9.202, 7.49], [1.609, 6.44, 7.471], [-0.003, 9.186, 7.466], [0.007, -0.003, 8.046], [1.598, 2.758, 8.058], [-0.002, 5.52, 8.056], [-4.785, 8.251, 8.126], [1.587, 8.279, 8.113], [-1.602, 8.269, 8.092], [-3.188, 11.037, 8.148], [-1.58, 2.765, 8.131], [0.011, 0.034, 9.982], [1.626, 2.749, 10.004], [0.001, 5.549, 9.994], [-4.78, 8.23, 10.096], [1.594, 8.258, 10.091], [-3.192, 11.052, 10.152], [-1.644, 8.238, 10.041], [-1.573, 2.761, 10.129], [-0.052, 9.115, 10.758], [-1.549, 11.999, 10.668], [1.574, 0.944, 10.673], [3.198, 3.661, 10.626], [1.592, 6.424, 10.65], [-1.595, 6.404, 10.66], [0.067, 3.725, 10.668], [-3.192, 9.179, 10.696], [-1.033, 12.52, 12.461], [-1.42, 6.011, 12.802], [1.084, 1.194, 12.836], [3.137, 3.385, 12.747], [1.514, 6.628, 12.79], [-3.385, 9.056, 12.833], [0.486, 4.029, 12.738], [-0.355, 8.54, 12.829], [-3.064, 11.479, 13.942], [-2.198, 4.745, 15.004], [-0.351, 0.988, 15.001], [-4.208, 8.378, 15.167], [-4.082, 10.794, 16.426], [0.003, 3.446, 16.294], [-2.018, 7.296, 16.299], [-1.785, 12.366, 16.232], [2.337, 4.942, 16.268], [0.455, 8.56, 16.406], [-1.824, 9.753, 17.406], [2.261, 2.383, 17.346], [0.154, 6.031, 17.324], [-5.418, 10.161, 18.682], [-1.209, 2.786, 18.613], [-3.134, 6.582, 18.686], [1.127, 1.661, 19.756], [-0.959, 5.262, 19.743], [-3.121, 9.192, 19.782], [3.49, 3.072, 19.757], [1.322, 6.8, 19.734], [-0.593, 10.307, 19.83], [-2.954, 11.617, 20.958], [1.25, 4.2, 20.898], [-0.873, 7.876, 20.964], [-0.036, 1.026, 22.165], [-2.243, 4.662, 22.137], [-4.243, 8.391, 22.201], [0.064, 3.538, 23.293], [-2.058, 7.147, 23.371], [-4.215, 11.002, 23.356], [2.457, 4.954, 23.245], [0.323, 8.632, 23.326], [-1.679, 12.197, 23.345]]}}], "notes_on_the_results": {"notes": ["the relaxation of cell 2 stopped before it had settled, so those values aren't a fully relaxed interface's", "the search could add or remove atoms at the chemical potentials given, as if from a reservoir, and the interface energy includes what that gained; had the two crystals been their only source, with pure elements left over, the same cells would give 1.88 J/m², or less if those elements reacted in turn"]}, "run_times": ["structure search with the learned potential PET-MAD, 2 runs (171 to 200 atoms): 1,050 to 1,089 s each on 16 vCPUs (AMD EPYC).", "r²SCAN relaxation in our DFT code, 2 runs (171 to 200 atoms): 295 to 1,091 s each on 16 vCPUs (AMD EPYC, Intel Xeon).", "r²SCAN single point in our DFT code (171 atoms): 1,337 s on 16 vCPUs (Intel Xeon).", "r²SCAN single point in our DFT code (200 atoms): 406 s on 16 vCPUs (AMD EPYC)."]}